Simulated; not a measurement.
{"formula": "Bi2ZnO5", "space_group": "Pbca", "property": "refractive index and optical absorption", "method": {"name": "r²SCAN by independent particles, moved to HSE06's gap, without excitons, local fields, phonons or spin–orbit coupling", "program": "dft", "known_error": "In our tests on 54 crystals with direct gaps over 1.2 eV, it missed the refractive index measured below the gap by 3% on average, while Abbe numbers were about a quarter too high, and absorption near the edge was often only half the measured."}, "notes": ["If p, d or f levels of Bi form a band edge, spin–orbit coupling mixes them, which can brighten a weak or forbidden transition, though not one that parity forbids, and can shrink the spread between polarisations.", "The onsets share the error of HSE06's gap. In our tests on 150 semiconductors to which it gave 1 to 4 eV, HSE06 missed the measured gap by 0.3 eV on average, and was up to about 1 eV too narrow in ionic ones.", "The remaining notes are on the crystal's structure and ground state.", "The gap of an oxide of Zn, Cd, In or tetravalent Sn in r²SCAN is often half the real one."], "caution": "Some of these results are doubtful; see the notes after them.", "structure": {"cell": {"a": 5.524, "b": 16.029, "c": 10.074}, "sites": [["Bi", "8c", 0.1137, 0.2497, 0.1361], ["Bi", "8c", 0.1118, 0.0631, 0.3828], ["Zn", "8c", 0.0533, 0.1007, 0.8588], ["O", "8c", 0.09, 0.5098, 0.2751], ["O", "8c", 0.0267, 0.6767, 0.1909], ["O", "8c", 0.184, 0.5524, 0.9837], ["O", "8c", 0.1771, 0.6367, 0.5061], ["O", "8c", 0.3142, 0.1733, 0.7749]], "relaxed_in": "r²SCAN", "starting_structure": "a calculated one from the Materials Project"}, "values": {"refractive_index_at_long_wavelengths": 2.4, "electronic_permittivity": 5.77, "refractive_index_at_589_nm": 2.73, "refractive_index_at_589_nm_by_polarisation": {"along a": 2.76, "along b": 2.8, "along c": 2.64}, "birefringence_at_long_wavelengths": 0.053, "birefringence_at_589_nm": 0.158, "abbe_number": null, "onset_of_direct_absorption_at_1_per_μm_eV": 1.83, "onset_above_band_gap_eV": 0.43, "onset_of_direct_absorption_at_10_per_μm_eV": 2.53, "direct_absorption_at_589_nm_per_μm": 2.1, "efficiency_of_an_ideal_solar_cell_0.5_μm_thick_by_direct_absorption_percent": 19.8}, "ground_state": {"method": "r²SCAN", "program": "dft", "energy_above_hull_meV_per_atom": 33, "magnetic_order": "none"}, "notes_on_the_results": {"notes": ["Every transition is moved up by 0.66 eV, which makes the least direct gap 1.40 eV, as in HSE06. That is also its band gap.", "The transition across r²SCAN's least direct gap, at Γ, is forbidden or nearly so: its Kane energy 2|p|²/m is under 0.01 eV. The first transition at that point whose mean Kane energy is 1 eV or more lies 1.06 eV higher.", "Direct absorption that is under 1 per μm, but can still matter in a thick piece, begins at the least direct gap of 1.40 eV.", "Some polarisation reaches 1 per μm at 1.72 eV, and at 2.06 eV all of them do, a spread of 0.35 eV. By axis, it is first reached at 1.88 eV along a, 1.72 eV along b and 2.06 eV along c.", "Up to 8 eV, the mean ε₂, smoothed by 0.1 eV, has peaks of 4.0 at 3.1 eV and 5.3 at 6.2 eV.", "Light of 589 nm lies above the direct gap, so the index there is the real part of a complex one, which we haven't tested and which can change fast with the wavelength. The mean index rises by 0.2234 from 656 to 486 nm, for an Abbe number of 7.8, which doesn't count, since the crystal absorbs at or near those wavelengths.", "Sunlight (AM1.5G) offers 33.0 mA/cm² above the band gap of 1.40 eV, of which a film 500 nm thick on a mirror, with no reflection at its front, absorbs 19.8. With only the radiative loss of a perfect absorber with that gap, a film's efficiency would be 19.8%.", "The remaining notes are on the crystal's structure and ground state.", "The crystal's relaxation moved far from the starting structure.", "The ground state's band edges weren't searched for again with spin–orbit coupling, so its gap with that may be too wide."]}, "run_times": {"this_property": ["HSE06 single point with band energies (64 atoms, 8 k-points, bands at 4 k-points): 75 s on 32 vCPUs (Intel Xeon).", "r²SCAN single point with independent-particle optics (64 atoms, 40 k-points, 20-point k-mesh for the optics, 478 bands, k·p interpolation between the k-points): 2.3 min on 16 vCPUs (AMD EPYC).", "r²SCAN single point with independent-particle optics (64 atoms, 40 k-points, 1 k-point for the optics, 81 empty bands): 63 s on 16 vCPUs (AMD EPYC).", "Together these used 93 vCPU-minutes."]}}